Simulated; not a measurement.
{"material": "amorphous Ba₂Nb₂O₇ on GaN", "family": "amorphous insulators on GaN and silicon carbide", "design": {"channel": "GaN", "host": "Ba", "guest": "Nb", "share": 0.5, "nitrogen": 0}, "what": "one cell of amorphous Ba₂Nb₂O₇", "formula": "Ba18Nb18O63", "method": "Quenched from the melt with the learned potential PET-MAD, which also gave the vibrations, and relaxed with its cell in r²SCAN (our DFT code). The gap with vibrations is from one snapshot, so its difference from the gap at rest is noisy. A gap is at Γ. It passes over one filled level for every 20 anions, and up to as many empty ones that are spread over fewer than ten atoms. The number of empty levels that are passed over is 3 in r²SCAN, 3 in HSE06, and in dielectric-dependent PBE0 2 at rest and 3 in the snapshot. So those four gaps may not all end on the same level. With 2 empty levels passed over in each, and the same filled ones, the gaps would be 4.28, 5.36, 6.65 and 6.06 eV. Our DFT code is version 0.2.0, and VASP is version 6.6.1, in our patched build r10. PET-MAD gives forces in two ways, as the gradient of its energy and by a quicker direct prediction, which needn't agree with it. This cell was quenched with the gradient, and the glasses in the method's own check against measurements with the direct forces. The optical permittivity is from r²SCAN in VASP.", "check_against_measurements": {"summary": "Barriers for holes were compared with 18 photoemission values from three groups, mostly of simple oxides on GaN. A change of insulator within one group's values was 0.63 eV off, against 1.03 eV for predicting no change, but among the metal oxides alone it was hardly better than predicting no change. Barriers for electrons failed the same check (1.6 eV off, no better than no change), and oxynitrides, the interface's own dipole and the other properties are unchecked.", "properties": {"barrier for holes": {"bar": "missed, with an error in a change of 0.63 eV, where 0.5 was allowed and predicting no change gives 1.03", "least_change_taken_as_resolved": "0.65 eV"}}, "failed": {"barrier for electrons": "an error in a change of 1.63 eV, against a bar of 0.50 and 1.60 for predicting no change"}}, "known_limit": "Against 12 measured cases on GaN and SiC, ten of this method's conduction edges were within about 0.8 eV, as often high as low. MgO's was about 3 eV too low, and that of an oxide of Al and Ti 1.5 eV too high. So a change in the barrier for electrons between insulators was no better than predicting none.", "caveats": ["By our own rule, a cell is partly crystallised if its cations' strongest Bragg peak is over half a perfect crystal's. Glassy ones have 0.15 to 0.4 of it, and some lie between.", "The hybrid's gaps of these glasses can miss those of real films by about 2 eV either way. Silica's is 9.9 eV against a measured 8.9 (Afanas'ev and Stesmans, 2000), and MgO's barriers on GaN are 2.3 eV for holes and 0.1 for electrons, against a measured 1.2 and 2.8 (Supardan and colleagues, 2019)."], "quench_ps": 13.8, "partly_crystallised": false, "density_g_cm3": 4.501, "optical_permittivity_zz": 3.263, "gap_ev": {"r2scan": 4.307, "hse06": 5.373, "dielectric_dependent_pbe0": 6.648, "dielectric_dependent_pbe0_with_vibrations": 6.253}, "cations": {"Ba": {"anions_around": 6.556, "median_bond_angstrom": 2.742}, "Nb": {"anions_around": 5.056, "median_bond_angstrom": 1.914}}, "largest_force_left_ev_angstrom": 0.026, "structure_from_learned_potential": {"lattice_angstrom": [[12.434, 0.0, 0.0], [0.0, 12.434, 0.0], [0.0, 0.0, 12.434]], "sites_fractional": [["O", 0.7051, 0.7171, 0.2318], ["Ba", 0.4123, 0.0334, 0.2711], ["Ba", 0.7008, 0.7283, 0.8414], ["O", 0.788, 0.1003, 0.4191], ["O", 0.4314, 0.078, 0.6509], ["O", 0.9418, 0.9557, 0.5385], ["O", 0.7999, 0.3525, 0.6483], ["Ba", 0.4423, 0.5218, 0.8736], ["O", 0.0859, 0.2257, 0.2056], ["O", 0.6588, 0.3412, 0.8414], ["Nb", 0.8784, 0.7982, 0.5755], ["O", 0.6006, 0.6849, 0.6579], ["O", 0.2662, 0.4999, 0.6692], ["O", 0.9073, 0.4018, 0.0146], ["O", 0.7626, 0.179, 0.1935], ["Ba", 0.4123, 0.6531, 0.3678], ["O", 0.9501, 0.2528, 0.4018], ["O", 0.0258, 0.406, 0.5542], ["Nb", 0.9042, 0.3333, 0.5254], ["O", 0.7845, 0.6048, 0.9964], ["O", 0.4818, 0.2384, 0.0286], ["Ba", 0.6292, 0.0371, 0.531], ["O", 0.6148, 0.6357, 0.4317], ["O", 0.4984, 0.8282, 0.2487], ["Nb", 0.3458, 0.2665, 0.0775], ["O", 0.3035, 0.0275, 0.4595], ["O", 0.5725, 0.9509, 0.8451], ["O", 0.8803, 0.2172, 0.8418], ["Nb", 0.682, 0.6048, 0.1053], ["Nb", 0.1741, 0.8899, 0.8245], ["Ba", 0.4105, 0.8036, 0.0144], ["Nb", 0.0742, 0.0779, 0.2342], ["O", 0.257, 0.2017, 0.9821], ["O", 0.2768, 0.6174, 0.9751], ["O", 0.1485, 0.8178, 0.9874], ["O", 0.677, 0.1321, 0.9415], ["O", 0.4592, 0.3699, 0.7056], ["Ba", 0.4288, 0.8448, 0.7131], ["O", 0.2035, 0.6952, 0.3776], ["O", 0.9206, 0.1761, 0.5894], ["O", 0.2512, 0.5029, 0.2644], ["Nb", 0.942, 0.0918, 0.4627], ["Ba", 0.9484, 0.8515, 0.0893], ["O", 0.1946, 0.9963, 0.2443], ["Nb", 0.6309, 0.8467, 0.1889], ["Nb", 0.2902, 0.5499, 0.1269], ["Ba", 0.8346, 0.6133, 0.3587], ["O", 0.0054, 0.7346, 0.5358], ["Nb", 0.3579, 0.4073, 0.605], ["Nb", 0.635, 0.7463, 0.5275], ["O", 0.1496, 0.6279, 0.1305], ["Ba", 0.0507, 0.1955, 0.9693], ["O", 0.8696, 0.8162, 0.7194], ["O", 0.6319, 0.9963, 0.3018], ["Nb", 0.7616, 0.2641, 0.7675], ["Nb", 0.9254, 0.529, 0.9381], ["O", 0.0844, 0.0929, 0.4134], ["O", 0.03, 0.509, 0.323], ["O", 0.8123, 0.4202, 0.4453], ["O", 0.5768, 0.5202, 0.0482], ["Nb", 0.1069, 0.6313, 0.2838], ["Ba", 0.8947, 0.0206, 0.757], ["O", 0.4839, 0.708, 0.8572], ["Nb", 0.7691, 0.0537, 0.2684], ["O", 0.7741, 0.931, 0.172], ["Ba", 0.0593, 0.5735, 0.6778], ["O", 0.7943, 0.6706, 0.5585], ["Nb", 0.6599, 0.9878, 0.9585], ["Ba", 0.4973, 0.1743, 0.8236], ["O", 0.0768, 0.001, 0.8447], ["Ba", 0.6732, 0.3182, 0.0489], ["Ba", 0.6457, 0.4789, 0.5787], ["Ba", 0.1476, 0.8831, 0.469], ["O", 0.0214, 0.0435, 0.0995], ["O", 0.3315, 0.2221, 0.2165], ["O", 0.0764, 0.5244, 0.8955], ["O", 0.7469, 0.5019, 0.1938], ["Ba", 0.8987, 0.3543, 0.2289], ["O", 0.2048, 0.8858, 0.6792], ["O", 0.9304, 0.0269, 0.2991], ["Nb", 0.3671, 0.136, 0.5314], ["O", 0.4005, 0.635, 0.1616], ["O", 0.4797, 0.1598, 0.4429], ["O", 0.3099, 0.9213, 0.8699], ["O", 0.6937, 0.147, 0.7075], ["Ba", 0.1649, 0.3293, 0.3698], ["O", 0.4343, 0.4789, 0.5019], ["O", 0.3322, 0.4203, 0.0556], ["O", 0.2902, 0.2758, 0.5463], ["O", 0.9991, 0.7298, 0.2728], ["O", 0.8729, 0.5343, 0.8034], ["O", 0.5711, 0.9587, 0.083], ["O", 0.6221, 0.757, 0.0571], ["Nb", 0.1322, 0.6721, 0.9506], ["O", 0.9812, 0.6705, 0.9952], ["O", 0.5185, 0.8389, 0.5145], ["O", 0.7443, 0.8609, 0.506], ["O", 0.1363, 0.725, 0.8079], ["O", 0.7882, 0.9174, 0.9306]]}, "structure_after_r2scan": {"lattice_angstrom": [[12.385, -0.131, -0.086], [-0.131, 11.651, 0.568], [-0.086, 0.568, 13.201]], "sites_fractional": [["O", 0.6854, 0.7161, 0.2189], ["Ba", 0.4151, 0.0052, 0.3131], ["Ba", 0.6885, 0.7267, 0.8322], ["O", 0.7788, 0.0916, 0.3912], ["O", 0.4487, 0.0604, 0.6505], ["O", 0.9348, 0.9499, 0.5284], ["O", 0.8063, 0.346, 0.6617], ["Ba", 0.4252, 0.5004, 0.8791], ["O", 0.1077, 0.2473, 0.2312], ["O", 0.6773, 0.366, 0.8395], ["Nb", 0.8675, 0.7924, 0.5803], ["O", 0.5815, 0.6922, 0.6481], ["O", 0.2631, 0.4858, 0.7031], ["O", 0.9008, 0.3877, 0.0152], ["O", 0.7675, 0.1937, 0.1852], ["Ba", 0.409, 0.6477, 0.3568], ["O", 0.9391, 0.2668, 0.4098], ["O", 0.0153, 0.4056, 0.5614], ["Nb", 0.887, 0.334, 0.5362], ["O", 0.7887, 0.6085, 0.9892], ["O", 0.4723, 0.2843, 0.9725], ["Ba", 0.6487, 0.0797, 0.5452], ["O", 0.6054, 0.6459, 0.4327], ["O", 0.4802, 0.8267, 0.2166], ["Nb", 0.3637, 0.2417, 0.0646], ["O", 0.2972, 0.0216, 0.4829], ["O", 0.5976, 0.9378, 0.8586], ["O", 0.8962, 0.2091, 0.835], ["Nb", 0.6885, 0.6161, 0.0964], ["Nb", 0.1858, 0.9015, 0.8256], ["Ba", 0.4193, 0.8012, 0.9977], ["Nb", 0.085, 0.0897, 0.2441], ["O", 0.2656, 0.164, 0.9932], ["O", 0.279, 0.5973, 0.9911], ["O", 0.1715, 0.8206, 0.9775], ["O", 0.697, 0.1376, 0.929], ["O", 0.4625, 0.357, 0.7097], ["Ba", 0.4094, 0.8252, 0.6943], ["O", 0.196, 0.7069, 0.3675], ["O", 0.8782, 0.1597, 0.5716], ["O", 0.2439, 0.5023, 0.2803], ["Nb", 0.9234, 0.0958, 0.4448], ["Ba", 0.9672, 0.8689, 0.0667], ["O", 0.2029, 0.0021, 0.2666], ["Nb", 0.6178, 0.8603, 0.1756], ["Nb", 0.2849, 0.532, 0.1438], ["Ba", 0.8179, 0.6206, 0.3554], ["O", 0.9951, 0.7226, 0.5522], ["Nb", 0.3501, 0.4049, 0.6266], ["Nb", 0.6162, 0.7602, 0.5208], ["O", 0.153, 0.6313, 0.1346], ["Ba", 0.061, 0.2157, 0.9603], ["O", 0.8625, 0.8022, 0.7157], ["O", 0.6467, 0.9657, 0.2826], ["Nb", 0.761, 0.2572, 0.7881], ["Nb", 0.9212, 0.5299, 0.9411], ["O", 0.0721, 0.0952, 0.4082], ["O", 0.02, 0.5153, 0.3257], ["O", 0.7871, 0.4226, 0.4633], ["O", 0.5789, 0.5319, 0.0466], ["Nb", 0.1034, 0.6422, 0.2764], ["Ba", 0.9146, 0.0166, 0.7465], ["O", 0.4759, 0.7011, 0.8474], ["Nb", 0.7807, 0.0499, 0.2437], ["O", 0.7773, 0.9553, 0.1327], ["Ba", 0.0562, 0.5626, 0.6984], ["O", 0.7766, 0.6672, 0.5509], ["Nb", 0.6878, 0.978, 0.9608], ["Ba", 0.4867, 0.1363, 0.8289], ["O", 0.0864, 0.0112, 0.8528], ["Ba", 0.6702, 0.3221, 0.0374], ["Ba", 0.6407, 0.4794, 0.6005], ["Ba", 0.1346, 0.8803, 0.4763], ["O", 0.0348, 0.0698, 0.1131], ["O", 0.4235, 0.1653, 0.1753], ["O", 0.0764, 0.5121, 0.9091], ["O", 0.7599, 0.5091, 0.187], ["Ba", 0.9115, 0.3624, 0.2188], ["O", 0.1864, 0.9031, 0.6854], ["O", 0.9307, 0.0299, 0.2914], ["Nb", 0.3702, 0.1308, 0.5443], ["O", 0.4063, 0.6105, 0.1642], ["O", 0.4749, 0.1707, 0.453], ["O", 0.3293, 0.9401, 0.8467], ["O", 0.6825, 0.1493, 0.7221], ["Ba", 0.1454, 0.3389, 0.4049], ["O", 0.4113, 0.4979, 0.5249], ["O", 0.3027, 0.3842, 0.0956], ["O", 0.2861, 0.2684, 0.569], ["O", 0.9952, 0.7455, 0.2538], ["O", 0.8775, 0.5397, 0.8106], ["O", 0.5717, 0.9741, 0.0661], ["O", 0.6474, 0.7807, 0.0393], ["Nb", 0.1414, 0.6635, 0.9555], ["O", 0.9916, 0.6696, 0.9955], ["O", 0.4947, 0.8476, 0.4894], ["O", 0.7272, 0.8793, 0.529], ["O", 0.1544, 0.7228, 0.8173], ["O", 0.8174, 0.9188, 0.9212]]}, "run_times": ["r²SCAN and HSE06 on the channel's crystal in our DFT code (4 atoms): 11 s on 16 vCPUs (Intel Xeon).", "melt and quench of the insulator on the channel with PET-MAD, 10 runs (276 atoms): 1,013 to 7,109 s each on 16 vCPUs (AMD EPYC).", "r²SCAN relaxation of the stack in our DFT code, 10 runs (366 atoms): 547 to 914 s each on 16 vCPUs (AMD EPYC).", "melt, quench and vibrations of the glass with PET-MAD, on its energy's gradient, 6 runs (99 atoms): 1,965 to 2,122 s each on 4 vCPUs (Intel Xeon).", "r²SCAN relaxation of the glass in our DFT code, 6 runs (99 atoms): 332 to 1,158 s each on 16 vCPUs (AMD EPYC, Intel Xeon).", "levels of the glass in our DFT code, once with HSE06 and twice with dielectric-dependent PBE0, 6 runs (99 atoms): 512 to 792 s each on 16 vCPUs (Intel Xeon)."]}